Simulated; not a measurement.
{"formula": "Ba3Fe2Sn7", "space_group": "Cmmm", "property": "magnetic ground state among collinear orders", "method": {"name": "r²SCAN", "program": "dft", "known_error": "On metals of V to Ni other than oxides and halides in our tests, it told rightly whether a magnet has a net moment or is an antiferromagnet in 82 of 96, made strong magnets' net moments 14% too large on average, and gave moments to 13 of 22 that have no magnetic order. Its competing phases and elements may have used any of our builds. Put on one zero, their energies agreed within 0.13 meV per atom in nine of ten, but about one magnetic run in fifty ended in another state."}, "notes": ["The moments are spins alone, and a site's is that within a sphere whose radius is about 0.4 of its atom's shortest bond.", "A label such as Sn4 counts that element's sites, in the structure's order.", "The values with spin–orbit coupling rest on a further run, with no atom moved and the spins started along c. All the others leave it out.", "r²SCAN puts the magnetic metals Cr, Fe and Co too low in energy beside many of their compounds, so one that has been made can seem unstable, most of all where that element is among its competing phases. r²SCAN puts grey tin, the reference for Sn, about 0.1 eV per atom too far below white tin, the metal (against the real difference in Mehl et al., arXiv:2010.07168). So a metal's formation energy can be about 0.1 eV too high for each Sn atom, as our fit to measured intermetallics also finds, with a wide scatter. That changes its energy above the hull only where elemental Sn is a competing phase.", "Plain r²SCAN's moments in the antiferromagnetic metals that we tested were about right where the measured ones are large, but 1 to 2 μB too high where those are about 2 μB or less. Plain r²SCAN also gives moments, small or large, to many metals that have no magnetic order."], "caution": "Some of these results are doubtful; see the notes after them.", "values": {"magnetic_order": "antiferromagnetic", "kind_of_order_is_decided_in_this_method": true, "net_moment_μB_per_formula_unit": 0.0, "site_moments_μB": {"Fe": [2.89, -2.89], "Sn4": [0.05, -0.05]}, "with_spin_orbit": {"sizes_of_spin_moments_μB": {"Fe": 2.89}}, "without_it_on_the_same_k_points": {"sizes_of_spin_moments_μB": {"Fe": 2.89}}, "list_of_orders": [{"order": "the ground state's order (spins opposed in all of the Fe–Fe pairs at 4.83 Å, none at 4.99 Å, none at 7.33 Å and half at 7.52 Å)", "energy_meV_per_magnetic_atom": -23}, {"order": "spins opposed in none of the Fe–Fe pairs at 4.83 Å, none at 4.99 Å, all at 7.33 Å and all at 7.52 Å", "energy_meV_per_magnetic_atom": -22}, {"order": "spins opposed in none of the Fe–Fe pairs at 4.83 Å, all at 4.99 Å, none at 7.33 Å and all at 7.52 Å", "energy_meV_per_magnetic_atom": -17.1}, {"order": "spins opposed in none of the Fe–Fe pairs at 4.83 Å, none at 4.99 Å, all at 7.33 Å and none at 7.52 Å", "energy_meV_per_magnetic_atom": -16.4}, {"order": "parallel spins", "energy_meV_per_magnetic_atom": 0}]}, "structure": {"cell": {"a": 4.828, "b": 28.832, "c": 4.983}, "sites": [["Ba", "2a", 0, 0, 0], ["Ba", "4j", 0, 0.3159, 0.5], ["Fe", "4i", 0, 0.1268, 0], ["Sn", "2c", 0.5, 0, 0.5], ["Sn", "4i", 0, 0.2196, 0], ["Sn", "4i", 0, 0.411, 0], ["Sn", "4j", 0, 0.0875, 0.5]], "relaxed_in": "r²SCAN", "starting_structure": "a guess, made by putting other elements into a known structure and scaling its cell"}, "ground_state": {"method": "r²SCAN", "program": "dft", "energy_above_hull_meV_per_atom": 192}, "notes_on_the_results": {"notes": ["By their coarse meshes of k-points, the list's energies can be several meV off.", "Spins are opposed in all of the Fe–Fe pairs at 4.83 Å and in none at 4.98 Å. The spins form (110) layers 1.2 to 3.6 Å apart, two up and two down.", "This is the lowest state found from 13 collinear starts. The list's distances and energies, per Fe, are from rougher runs with fewer k-points, on the structure relaxed from parallel spins. With the two compared states relaxed and with the full k-points, this state lies 28 meV per Fe below parallel spins. The list leaves out further states, from −11.2 up.", "In its magnetic order, a distortion strains the crystal by up to 0.3% and shifts atoms by up to 0.04 Å, which is averaged out in the structure that is given."]}}